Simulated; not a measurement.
{"molecule": "NiCp(OH)", "what": "How (cyclopentadienyl)(hydroxo)nickel ionises, takes up an electron and breaks into ions, in the gas", "formula": "C5H6NiO", "ligands": {"Cp": "cyclopentadienyl", "OH": "hydroxo"}, "about": "Each species is calculated as one molecule in vacuum, in its lowest form found. Molecules are chosen to fill series, and some have never been made.", "series": ["The ions of MCp(OH), in the gas", "The ions of Ni(OH)X, in the gas", "The ions of NiCpX, in the gas", "The ions of NiCp₂₋ₙ(OH)ₙ, in the gas", "Ions by the loss of Cp from MCp(OH), in the gas", "Ions by the loss of X from Ni(OH)X, in the gas", "Ions by the loss of Cp from NiCpX, in the gas", "Ions by the loss of OH from MCp(OH), in the gas", "Ions by the loss of OH from Ni(OH)X, in the gas", "Ions by the loss of X from NiCpX, in the gas"], "method": {"program": "PySCF 2.15.1, with density fitting. Our own code converges most of its orbitals, by direct minimisation, moves the atoms, and does some of its sums in a faster order.", "structures": "Relaxed in ωB97X-D3(BJ) and def2-TZVP (def2-SVP on C and H past 12 atoms), with core potentials beyond Kr, and with diffuse s and p functions for an anion. Differences of its forces gave the harmonic vibrations. Hirshfeld's charges and spins rest on spherical, spin-restricted Hartree–Fock atoms in their ground configurations, with fractional fillings.", "search": "A neutral's shapes, conformers and spins were searched with the learned potential OrbMol-v2, and then with DFT. Each ion was relaxed in its likely spins, first in def2-SVP, from the neutral's structure, from forms that the potential proposed and, with up to 8 atoms, from stretched and bent ones. It's the lowest form that any start reached, even if its bonds changed. Other isomers weren't searched for, and may lie lower.", "energies": "Differences of single points on those structures, with all electrons and scalar relativity (X2C), in x2c-TZVPPall with diffuse s, p and d functions (on H, x2c-TZVPall with a diffuse s). Each electronic state is the lowest found in ωB97X-D3(BJ), and the other methods start from it. Open shells are unrestricted, and so is a singlet where that was found to lower it. The main method is ωB97M-V, whose VV10 term is added after convergence, and B2GP-PLYP is a double hybrid. Each species has the spin that is lowest in ωB97M-V, unless all three other functionals put another lower. PBE0, and r²SCAN more so, tend to spread a hole or an extra electron too widely, which makes such ions too stable. An anion counts only if it holds its electron, in ωB97M-V and at its own structure, since the energy of one that doesn't depends on the basis.", "CCSD(T)": "On BHandHLYP's determinant of the same state, in x2c-QZVPPall with diffuse s to f functions (on H, x2c-TZVPPall with diffuse s and p). The empty orbitals are cut to the natural ones with fillings over about 10⁻⁴, and MP2 adds the rest. The valence is correlated, with the outer core of groups 1 to 12 and the filled d shell of groups 13 and 14. It isn't extrapolated to a complete basis.", "shared_terms": "Every method's value includes the same spin–orbit shift, from two-component X2C with Boettger's screening, in a split-valence basis, with 30% exact and 70% non-collinear Slater exchange, whose spin part is scaled where a transition metal's spin would otherwise change. In tests that scaling itself lowered a state by up to 0.14 eV (2% of an ionisation energy), and which states had it isn't recorded. The shift can also miss much of a degenerate level's lowering, which matters most in small radicals of heavy metals. Adiabatic values and thresholds are for 0 K, with the same unscaled zero-point energies. Vertical ones have none. An affinity is positive where the anion lies below the neutral.", "neutrals_whose_search_was_refined_in_PBE0-D3(BJ)_in_dft": ["NiCp(OH)", "Cp", "NiCp", "OH"]}, "checks_against_measurements": ["On 24 measured vertical ionisation energies of transition metals' compounds (d⁰ and d¹⁰ halides and oxides, metallocenes and two carbonyls), ωB97M-V is off by a mean of 0.22 eV (2.3%), which passes the limit of 5% that was set beforehand, as do its trends. It had no case like this one, so this counts as unchecked.", "On 23 measured adiabatic ionisation energies of transition metals' compounds (small oxides, carbonyls, Cp compounds and three monofluorides), ωB97M-V is off by a mean of 0.22 eV (2.9%), which passes the limit of 5% that was set beforehand, as do its trends. It had no case like this one, so this counts as unchecked.", "On 36 measured adiabatic electron affinities of transition metals' compounds (mostly oxides and carbonyls, with only two halides), ωB97M-V is off by a mean of 0.20 eV (9.8%), which passes the limit of 12% that was set beforehand, as do its trends. It had no case like this one, so this counts as unchecked.", "On 14 measured vertical detachment energies (two thirds of them of metal halides' closed-shell anions), ωB97M-V is off by a mean of 0.13 eV (2.7%), but that is too few to judge. It gave no value for 1 more. Its mean signed error is -2.0%, and its largest is 0.22 eV. Its differences between related molecules are 17% off, and 5 of the 5 that are clearly not zero have the right sign. The other methods' mean errors are PBE0-D3(BJ) 11.1% on 14, r²SCAN-D4 15.0% on 14, B2GP-PLYP-D3(BJ) 5.4% on 14, CCSD(T) 1.2% on 14.", "On 16 measured thresholds of dissociative ionisation (of halomethanes, three hydrides and three carbonyls), ωB97M-V is off by a mean of 0.25 eV (2.1%), which passes the limit of 3% that was set beforehand, as do its trends. It had no case like this one, so this counts as unchecked.", "Vertical affinities and the other thresholds have no check of their own."], "check_of_the_search": "120 of these molecules, of up to 25 atoms, were drawn at random and calculated again from other starts, with twice the search. Of 63 main-group ones, 59 kept their ionisation energies and adiabatic affinity within 0.05 eV (about 0.5% of an ionisation energy), and in 1 a value changed by over 0.2 eV or only one search found the ion. Of 57 with a transition metal, 54 kept their ionisation energies and adiabatic affinity within 0.05 eV (about 0.5% of an ionisation energy), and in none a value changed by over 0.2 eV or only one search found the ion.", "check_in_a_second_code": "Psi4 1.11 repeated ωB97M-V's single points for 56 small molecules drawn at random, from its own first guess and with no search for the electronic state. Of 99 adiabatic ionisation energies and affinities, 88 agree within 0.02 eV (about 0.2% of an ionisation energy, or 1% of an affinity), and 9 differ by over 0.1 eV. In 8 of those Psi4's total energies are the higher, as they would be if it stopped in a higher state. The median difference is 0.3 meV. ", "doubts": ["Some of these results are doubtful; see the notes after them."], "ionisation": {"vertical_ionisation_energy": {"eV": {"ωB97M-V": 8.45, "PBE0-D3(BJ)": 8.34, "r²SCAN-D4": 7.97, "B2GP-PLYP-D3(BJ)": 8.64, "CCSD(T)": 8.36}, "agreement": "They agree on its sign, and span 0.67 eV (8% of ωB97M-V's).", "of_which_eV": {"spin–orbit": 0.0}}, "adiabatic_ionisation_energy": {"eV": {"ωB97M-V": 8.2, "PBE0-D3(BJ)": 8.09, "r²SCAN-D4": 7.7, "B2GP-PLYP-D3(BJ)": 8.4, "CCSD(T)": 8.03}, "agreement": "They agree on its sign, and span 0.70 eV (9% of ωB97M-V's).", "of_which_eV": {"zero-point": 0.0, "spin–orbit": 0.0}}, "the_ion's_relaxation_from_the_neutral's_structure_in_ωB97M-V_eV": -0.25, "the_orbital_that_is_emptied_in_ωB97M-V": {"percent_on": {"C 2p": 78, "Ni 3d": 14, "O 2p": 6}, "rms_radius_Å": 1.8, "without_that_electron_it_is_a": "doublet"}}, "attachment": {"vertical_electron_affinity": {"eV": {"ωB97M-V": 0.66, "PBE0-D3(BJ)": 0.55, "r²SCAN-D4": 0.6, "B2GP-PLYP-D3(BJ)": 1.31, "CCSD(T)": 0.84}, "agreement": "They agree on its sign, and span 0.76 eV (115% of ωB97M-V's).", "of_which_eV": {"spin–orbit": 0.01}}, "adiabatic_electron_affinity": {"eV": {"ωB97M-V": 1.06, "PBE0-D3(BJ)": 0.97, "r²SCAN-D4": 0.91, "B2GP-PLYP-D3(BJ)": 1.7, "CCSD(T)": 1.08}, "agreement": "They agree on its sign, and span 0.79 eV (75% of ωB97M-V's).", "of_which_eV": {"zero-point": 0.08, "spin–orbit": 0.0}}, "anion's_vertical_detachment_energy": {"eV": {"ωB97M-V": 1.71, "PBE0-D3(BJ)": 1.56, "r²SCAN-D4": 1.53, "B2GP-PLYP-D3(BJ)": 2.32, "CCSD(T)": 1.89}, "agreement": "They agree on its sign, and span 0.79 eV (46% of ωB97M-V's).", "of_which_eV": {"spin–orbit": 0.0}}, "the_ion's_relaxation_from_the_neutral's_structure_in_ωB97M-V_eV": -0.32, "the_extra_electron's_orbital_in_the_relaxed_anion_in_ωB97M-V": {"percent_on": {"Ni 3d": 74, "Ni 4s": 14, "C 2p": 9}, "rms_radius_Å": 1.3, "without_that_electron_it_is_a": "triplet"}}, "breaking": {"a_threshold_is": "The least energy that an electron has to bring, for two parts at rest in their lowest forms. An ion can appear later than that, since no barrier or rate of breaking is calculated, and attachment happens only at the molecule's resonances, which aren't calculated either. A negative threshold means that the step gives out energy. To break a bond into neutrals or an ion pair, an electron usually has to excite the molecule first, which can take several eV more than the energy given. Only the breaks that are listed were calculated, and another, such as one within a ligand or the loss of H2 or HX, may need less.", "breaks": [{"parts": [{"species": "Ni(OH)", "name": "hydroxonickel", "spins": {"Ni(OH)": "doublet", "Ni(OH)⁺": "triplet", "Ni(OH)⁻": "triplet"}, "in_ωB97M-V_eV": {"adiabatic ionisation energy": 8.36, "adiabatic electron affinity": 0.98}}, {"species": "Cp", "name": "cyclopentadienyl radical", "spins": {"Cp": "doublet", "Cp⁺": "triplet", "Cp⁻": "singlet"}, "in_ωB97M-V_eV": {"adiabatic ionisation energy": 8.32, "adiabatic electron affinity": 1.78}}], "thresholds": [{"bond dissociation energy at 0 K": "NiCp(OH) → Ni(OH) + Cp", "eV": {"ωB97M-V": 3.43, "PBE0-D3(BJ)": 3.48, "r²SCAN-D4": 3.67, "B2GP-PLYP-D3(BJ)": 3.83, "CCSD(T)": 3.92}, "agreement": "They agree on its sign, and span 0.49 eV (14% of ωB97M-V's).", "of_which_eV": {"zero-point": -0.18, "spin–orbit": -0.01}}, {"dissociative ionisation": "e⁻ + NiCp(OH) → Ni(OH)⁺ + Cp + 2 e⁻", "eV": {"ωB97M-V": 11.78, "PBE0-D3(BJ)": 11.79, "r²SCAN-D4": 11.98, "B2GP-PLYP-D3(BJ)": 11.89, "CCSD(T)": 12.27}, "agreement": "They agree on its sign, and span 0.49 eV (4% of ωB97M-V's).", "of_which_eV": {"zero-point": -0.19, "spin–orbit": -0.01}, "dissociation_energy_of_NiCp(OH)⁺_into_these_in_ωB97M-V_eV": 3.58}, {"dissociative ionisation": "e⁻ + NiCp(OH) → Ni(OH) + Cp⁺ + 2 e⁻", "eV": {"ωB97M-V": 11.75, "PBE0-D3(BJ)": 11.72, "r²SCAN-D4": 11.87, "B2GP-PLYP-D3(BJ)": 12.01, "CCSD(T)": 12.31}, "agreement": "They agree on its sign, and span 0.59 eV (5% of ωB97M-V's).", "of_which_eV": {"zero-point": -0.11, "spin–orbit": -0.01}, "dissociation_energy_of_NiCp(OH)⁺_into_these_in_ωB97M-V_eV": 3.54}, {"dissociative attachment": "e⁻ + NiCp(OH) → Ni(OH)⁻ + Cp", "eV": {"ωB97M-V": 2.45, "PBE0-D3(BJ)": 2.39, "r²SCAN-D4": 2.5, "B2GP-PLYP-D3(BJ)": 2.65, "CCSD(T)": 2.84}, "agreement": "They agree on its sign, and span 0.45 eV (18% of ωB97M-V's).", "of_which_eV": {"zero-point": -0.2, "spin–orbit": -0.01}, "dissociation_energy_of_NiCp(OH)⁻_into_these_in_ωB97M-V_eV": 3.51}, {"dissociative attachment": "e⁻ + NiCp(OH) → Ni(OH) + Cp⁻", "eV": {"ωB97M-V": 1.65, "PBE0-D3(BJ)": 1.75, "r²SCAN-D4": 1.99, "B2GP-PLYP-D3(BJ)": 1.99, "CCSD(T)": 2.11}, "agreement": "They agree on its sign, and span 0.46 eV (28% of ωB97M-V's).", "of_which_eV": {"zero-point": -0.18, "spin–orbit": -0.01}, "dissociation_energy_of_NiCp(OH)⁻_into_these_in_ωB97M-V_eV": 2.7}, {"ion pair": "e⁻ + NiCp(OH) → Ni(OH)⁺ + Cp⁻ + e⁻", "eV": {"ωB97M-V": 10.0, "PBE0-D3(BJ)": 10.05, "r²SCAN-D4": 10.29, "B2GP-PLYP-D3(BJ)": 10.05, "CCSD(T)": 10.46}, "agreement": "They agree on its sign, and span 0.46 eV (5% of ωB97M-V's).", "of_which_eV": {"zero-point": -0.19, "spin–orbit": -0.01}}]}, {"parts": [{"species": "NiCp", "name": "(cyclopentadienyl)nickel", "spins": {"NiCp": "doublet", "NiCp⁺": "triplet", "NiCp⁻": "triplet"}, "in_ωB97M-V_eV": {"adiabatic ionisation energy": 6.92, "adiabatic electron affinity": 0.61}}, {"species": "OH", "name": "hydroxyl radical", "spins": {"OH": "doublet", "OH⁺": "triplet", "OH⁻": "singlet"}, "in_ωB97M-V_eV": {"adiabatic ionisation energy": 12.98, "adiabatic electron affinity": 1.7}}], "thresholds": [{"bond dissociation energy at 0 K": "NiCp(OH) → NiCp + OH", "eV": {"ωB97M-V": 3.94, "PBE0-D3(BJ)": 4.02, "r²SCAN-D4": 4.34, "B2GP-PLYP-D3(BJ)": 3.48, "CCSD(T)": 4.11}, "agreement": "They agree on its sign, and span 0.86 eV (22% of ωB97M-V's).", "of_which_eV": {"zero-point": -0.18, "spin–orbit": -0.03}}, {"dissociative ionisation": "e⁻ + NiCp(OH) → NiCp⁺ + OH + 2 e⁻", "eV": {"ωB97M-V": 10.87, "PBE0-D3(BJ)": 10.78, "r²SCAN-D4": 10.95, "B2GP-PLYP-D3(BJ)": 10.88, "CCSD(T)": 11.03}, "agreement": "They agree on its sign, and span 0.25 eV (2% of ωB97M-V's).", "of_which_eV": {"zero-point": -0.09, "spin–orbit": 0.0}, "dissociation_energy_of_NiCp(OH)⁺_into_these_in_ωB97M-V_eV": 2.66}, {"dissociative ionisation": "e⁻ + NiCp(OH) → NiCp + OH⁺ + 2 e⁻", "eV": {"ωB97M-V": 16.92, "PBE0-D3(BJ)": 16.97, "r²SCAN-D4": 17.33, "B2GP-PLYP-D3(BJ)": 16.41, "CCSD(T)": 17.03}, "agreement": "They agree on its sign, and span 0.92 eV (5% of ωB97M-V's).", "of_which_eV": {"zero-point": -0.22, "spin–orbit": -0.03}, "dissociation_energy_of_NiCp(OH)⁺_into_these_in_ωB97M-V_eV": 8.72}, {"dissociative attachment": "e⁻ + NiCp(OH) → NiCp⁻ + OH", "eV": {"ωB97M-V": 3.33, "PBE0-D3(BJ)": 3.27, "r²SCAN-D4": 3.44, "B2GP-PLYP-D3(BJ)": 2.78, "CCSD(T)": 3.37}, "agreement": "They agree on its sign, and span 0.66 eV (20% of ωB97M-V's).", "of_which_eV": {"zero-point": -0.23, "spin–orbit": -0.04}, "dissociation_energy_of_NiCp(OH)⁻_into_these_in_ωB97M-V_eV": 4.39}, {"dissociative attachment": "e⁻ + NiCp(OH) → NiCp + OH⁻", "eV": {"ωB97M-V": 2.24, "PBE0-D3(BJ)": 2.44, "r²SCAN-D4": 2.73, "B2GP-PLYP-D3(BJ)": 1.75, "CCSD(T)": 2.33}, "agreement": "They agree on its sign, and span 0.98 eV (44% of ωB97M-V's).", "of_which_eV": {"zero-point": -0.17, "spin–orbit": -0.03}, "dissociation_energy_of_NiCp(OH)⁻_into_these_in_ωB97M-V_eV": 3.3}, {"ion pair": "e⁻ + NiCp(OH) → NiCp⁺ + OH⁻ + e⁻", "eV": {"ωB97M-V": 9.16, "PBE0-D3(BJ)": 9.21, "r²SCAN-D4": 9.33, "B2GP-PLYP-D3(BJ)": 9.14, "CCSD(T)": 9.25}, "agreement": "They agree on its sign, and span 0.19 eV (2% of ωB97M-V's).", "of_which_eV": {"zero-point": -0.09, "spin–orbit": 0.0}}]}], "notes": ["In ωB97M-V the lowest dissociative ionisation here is e⁻ + NiCp(OH) → NiCp⁺ + OH + 2 e⁻, at 10.87 eV. It's the lowest in the other methods too.", "In ωB97M-V the lowest dissociative attachment here is e⁻ + NiCp(OH) → Ni(OH) + Cp⁻, at 1.65 eV. Another is lower in B2GP-PLYP-D3(BJ)."]}, "structures": [{"species": "NiCp(OH)", "spin": "triplet", "⟨S²⟩_in_ωB97M-V": 2.01, "spins_relaxed": ["singlet", "triplet"], "electronic_energies_of_other_low_spins_over_this_one_eV": {"singlet": {"ωB97M-V": 0.51, "PBE0-D3(BJ)": 0.46, "r²SCAN-D4": 0.38, "B2GP-PLYP-D3(BJ)": 0.53, "note": "This is a mixture of spins (⟨S²⟩ is 1.01 in ωB97M-V), so the pure singlet's gap may differ much. It's probably about twice as large."}}, "in_ωB97X-D3(BJ)": {"parts": [{"part": "Ni", "count": 1, "Hirshfeld_charge_e": 0.31, "Hirshfeld_spin": 1.49}, {"part": "Cp", "count": 1, "distances_Å": {"Ni–C": [2.151, 2.16, 2.164, 2.18, 2.182]}, "Hirshfeld_charge_e": -0.05, "Hirshfeld_spin": 0.31}, {"part": "OH", "count": 1, "distances_Å": {"Ni–O": 1.759}, "Hirshfeld_charge_e": -0.27, "Hirshfeld_spin": 0.21}], "angles_degrees": {"Cp–Ni–O": [165]}, "zero_point_energy_eV": 2.647, "atoms_Å": "Ni 0.000 0.000 0.000; C 0.940 -1.422 1.325; C -0.132 -2.052 0.630; C -1.339 -1.384 0.987; C -1.012 -0.343 1.902; C 0.396 -0.367 2.112; H 1.994 -1.692 1.256; H -0.044 -2.890 -0.061; H -2.336 -1.619 0.612; H -1.715 0.362 2.347; H 0.961 0.317 2.744; O 0.127 1.406 -1.050; H -0.014 2.322 -0.802"}}, {"species": "NiCp(OH)⁺", "spin": "doublet", "⟨S²⟩_in_ωB97M-V": 0.93, "spins_relaxed": ["doublet", "quartet"], "starts_relaxed": {"by the learned potential": 48, "by DFT": 4}, "in_ωB97X-D3(BJ)": {"parts": [{"part": "Ni", "count": 1, "Hirshfeld_charge_e": 0.45, "Hirshfeld_spin": 0.94}, {"part": "Cp", "count": 1, "distances_Å": {"Ni–C": [2.017, 2.111, 2.128, 2.139, 2.156]}, "Hirshfeld_charge_e": 0.63, "Hirshfeld_spin": -0.16}, {"part": "OH", "count": 1, "distances_Å": {"Ni–O": 1.684}, "Hirshfeld_charge_e": -0.07, "Hirshfeld_spin": 0.23}], "angles_degrees": {"Cp–Ni–O": [152]}, "zero_point_energy_eV": 2.65, "atoms_Å": "Ni 0.000 0.000 0.000; C 0.506 -1.710 1.182; C -0.405 -2.082 0.182; C -1.557 -1.237 0.337; C -1.379 -0.421 1.542; C -0.109 -0.697 2.037; H 1.521 -2.097 1.302; H -0.240 -2.803 -0.619; H -2.439 -1.229 -0.308; H -2.094 0.308 1.926; H 0.373 -0.217 2.891; O -0.204 1.134 -1.229; H -0.932 1.442 -1.782"}}, {"species": "NiCp(OH)⁻", "spin": "doublet", "⟨S²⟩_in_ωB97M-V": 0.76, "spins_relaxed": ["doublet", "quartet"], "starts_relaxed": {"by the learned potential": 26, "by DFT": 3}, "in_ωB97X-D3(BJ)": {"parts": [{"part": "Ni", "count": 1, "Hirshfeld_charge_e": 0.02, "Hirshfeld_spin": 0.91}, {"part": "Cp", "count": 1, "distances_Å": {"Ni–C": [2.063, 2.306, 2.33, 2.731, 2.743]}, "Hirshfeld_charge_e": -0.6, "Hirshfeld_spin": 0.04}, {"part": "OH", "count": 1, "distances_Å": {"Ni–O": 1.849}, "Hirshfeld_charge_e": -0.42, "Hirshfeld_spin": 0.05}], "angles_degrees": {"Cp–Ni–O": [159]}, "zero_point_energy_eV": 2.567, "atoms_Å": "Ni 0.000 0.000 0.000; C 0.924 -1.296 1.669; C -0.142 -1.855 0.891; C -1.364 -1.290 1.381; C -1.049 -0.459 2.493; C 0.347 -0.462 2.669; H 1.984 -1.544 1.571; H -0.050 -2.644 0.141; H -2.367 -1.527 1.018; H -1.767 0.134 3.066; H 0.904 0.127 3.403; O 0.165 1.435 -1.154; H 0.098 2.252 -0.646"}}], "notes_on_the_results": {"doubts": ["ωB97M-V is 0.57 eV from CCSD(T) for e⁻ + NiCp(OH) → Ni(OH) + Cp⁺ + 2 e⁻ (and over 0.35 eV for 5 more thresholds), so the main value is unsure.", "The double hybrid lies 0.64 eV outside the other functionals' range for the vertical electron affinity (and over 0.6 eV for the anion's vertical detachment energy and the adiabatic electron affinity). Either side may be wrong, as where one determinant describes a species badly.", "In ωB97M-V, NiCp(OH)⁺ is a mixture of spins (⟨S²⟩ is 0.93, against 0.75 for a pure doublet), and no energy is corrected for that.", "In the reference determinant of CCSD(T), Ni(OH) is a mixture of spins (⟨S²⟩ is 1.36, against 0.75 for a pure doublet), which makes CCSD(T) and B2GP-PLYP-D3(BJ) less sure.", "In B2GP-PLYP-D3(BJ), Ni(OH) slid away from the electronic state that it started in.", "The methods disagree on the spin of Ni(OH)⁻: the singlet is lower in B2GP-PLYP-D3(BJ), by up to 0.42 eV. The relaxed Ni(OH)⁻ is taken as the triplet in every method.", "The singlet of NiCp⁻ lies too close to its triplet to be sure of its spin.", "In ωB97M-V, NiCp(OH)⁺ at the neutral's structure is a mixture of spins (⟨S²⟩ is 1.20, against 0.75 for a pure doublet), and no energy is corrected for that."]}, "run_times": ["ωB97X-D3(BJ) relaxations of a neutral species, with its vibrations, and its single points in four functionals and with spin–orbit coupling, and its ions at that structure, its Hartree–Fock orbitals and its dipole in small fields, in PySCF, 2 runs (11 to 13 atoms): 1,423 to 1,673 s each on 8 vCPUs (AMD EPYC).", "CCSD(T) in a quadruple-zeta basis, in PySCF, 6 runs (13 atoms): 2,998 to 4,399 s each on 32 vCPUs (AMD EPYC, Intel Xeon).", "search over the ions' shapes, conformers and spins, with the learned potential OrbMol-v2, 4 runs (3 to 13 atoms): 18 to 64 s each on 4 vCPUs (AMD EPYC).", "ωB97X-D3(BJ) relaxations of a cation, with its vibrations, and its single points in four functionals and with spin–orbit coupling, in PySCF, 2 runs (11 to 13 atoms): 922 to 1,756 s each on 8 vCPUs (AMD EPYC).", "ωB97X-D3(BJ) relaxations of an anion, with its vibrations, and its single points in four functionals and with spin–orbit coupling, in PySCF, 2 runs (11 to 13 atoms): 1,330 to 2,367 s each on 8 vCPUs (AMD EPYC).", "search over shapes, conformers and spins, with the learned potential OrbMol-v2 (3 atoms): 11 s on 4 vCPUs (AMD EPYC).", "ωB97X-D3(BJ) relaxations of a neutral species, with its vibrations, and its single points in four functionals and with spin–orbit coupling, and its ions at that structure, its Hartree–Fock orbitals and its dipole in small fields, in PySCF, 3 runs (2 to 10 atoms): 21 to 519 s each on 4 vCPUs (AMD EPYC).", "CCSD(T) in a quadruple-zeta basis, in PySCF, 6 runs (3 to 10 atoms): 133 to 487 s each on 8 vCPUs (AMD EPYC, Intel Xeon).", "ωB97X-D3(BJ) relaxations of a cation, with its vibrations, and its single points in four functionals and with spin–orbit coupling, in PySCF, 3 runs (2 to 10 atoms): 16 to 537 s each on 4 vCPUs (AMD EPYC).", "ωB97X-D3(BJ) relaxations of an anion, with its vibrations, and its single points in four functionals and with spin–orbit coupling, in PySCF, 3 runs (2 to 10 atoms): 16 to 441 s each on 4 vCPUs (AMD EPYC).", "CCSD(T) in a quadruple-zeta basis, in PySCF, 6 runs (11 atoms): 1,775 to 3,931 s each on 16 vCPUs (AMD EPYC).", "CCSD(T) in a quadruple-zeta basis, in PySCF, 3 runs (2 atoms): 8 s each on 4 vCPUs (AMD EPYC)."]}